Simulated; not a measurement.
{"formula": "SrIn2As2", "space_group": "P6_3/mmc", "property": "the elastic constants, and the bulk, shear and Young's moduli", "method": {"name": "small strains, starting from the crystal as relaxed in vdW-DF3-opt2", "program": "VASP 6.6.1", "run_in": "vdW-DF3-opt2", "as_run": ["VASP strained the relaxed crystal, in vdW-DF3-opt2."], "in_general": "The cell is strained slightly along each independent direction, its atoms are relaxed, and the elastic constants are read from the stresses, in the ground state's own method and magnetic order. The moduli are Hill's means for a dense polycrystal at 0 K. They say how a perfect crystal gives at first, and nothing of when it yields or breaks. Our DFT code, VASP or ABINIT gives the forces and stresses, and our own scripts fit the constants to them. Outside our DFT code they also relax the atoms, and they correct VASP's stress for its cutoff."}, "notes": ["VASP strained the relaxed crystal, in vdW-DF3-opt2."], "values": {"bulk_modulus_in_GPa": 47, "shear_modulus_in_GPa": 29, "Young's_modulus_in_GPa": 73}, "structure": {"cell": {"a": 4.262, "c": 18.101}, "sites": [["Sr", "2a", 0, 0, 0], ["In", "4f", "1/3", "2/3", 0.1726], ["As", "4f", "1/3", "2/3", 0.6073]], "relaxed_in": "vdW-DF3-opt2", "starting_structure": "a calculated one from the Materials Project"}, "notes_on_the_results": {"notes": ["Elastic constants in GPa (atoms relaxed under strains of about 1%, x along a and y in the plane of a and b): C₁₁ = 87.8, C₁₂ = 25.6, C₁₃ = 26.9, C₃₃ = 84.9, C₄₄ = 27.5.", "A polycrystal, by Hill's mean: bulk modulus 46.6 GPa, shear modulus 29.3 GPa, Young's modulus 72.6 GPa, Poisson's ratio 0.24."]}, "run_times": {"this_calculation": ["The learned potential PET-OMat, finite-difference Hessian to precondition DFT's relaxation, 5 runs (10 atoms): 9 to 12 s each on 4 vCPUs (Intel Xeon), summing to 53 s.", "VASP, vdW-DF3-opt2 relaxation in a fixed cell for the elastic constants, 5 runs (10 atoms, 784 k-points): from 13 min (2 steps) to 44 min (3 steps) on 16 vCPUs, summing to 2.2 h.", "VASP, vdW-DF3-opt2 single point for the elastic constants (10 atoms, 784 k-points): 8.7 min on 16 vCPUs (AMD EPYC).", "Together these used 37 vCPU-hours."]}}